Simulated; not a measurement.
{"formula": "BaMgP", "space_group": "P4/nmm", "property": "Bader charges", "method": {"name": "r²SCAN+rVV10, with Bader's analysis of the density", "program": "our DFT code", "known_error": "In our tests on over 100 crystals, our DFT code's and VASP's mean charges of an element differed by 0.01 e in the median, and by about 0.3 e at most, in perchlorates, where our DFT code's match a calculation with all the electrons."}, "notes": ["A Bader charge is not an oxidation state: in a salt it's usually smaller, and in an alloy it also counts how the atoms share the space.", "Our own script averages the atoms' charges, and gives any maximum of the density on a bond between two like atoms of a non-metal or metalloid to those atoms.", "Electrons between the atoms, as in an electride, count as an atom's unless the density has a maximum there."], "values": {"mean_charges_e": {"Ba": 0.89, "Mg": 1.59, "P": -2.4}, "mean_basin_volumes_Å3": {"Ba": 43.4, "Mg": 6.2, "P": 40.3}, "electrons_outside_the_atoms_per_formula_unit": 0.09}, "structure": {"origin_choice": 2, "cell": {"a": 4.24, "c": 10.291}, "sites": [["Ba", "2c", 0.25, 0.25, 0.3063], ["Mg", "2a", 0.75, 0.25, 0], ["P", "2c", 0.25, 0.25, 0.8552]], "relaxed_in": "r²SCAN+rVV10", "starting_structure": "a calculated one from the Alexandria database"}, "ground_state": {"method": "r²SCAN+rVV10", "program": "our DFT code", "energy_above_hull_meV_per_atom": 96, "magnetic_order": "none"}, "notes_on_the_results": {"notes": ["The density has maxima away from the nuclei, whose 0.09 electrons per formula unit belong to no atom.", "The basins leave out 3% of the cell, where the density is under 0.001 electrons per bohr³ or belongs to no atom."]}, "run_times": {"this_property": ["Our DFT code, r²SCAN+rVV10 single point with Bader charges (6 atoms, 486 k-points): 18 s on 4 vCPUs (AMD EPYC)."]}}